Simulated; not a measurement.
{"formula": "Sr3GeO5", "space_group": "P4/ncc", "property": "point defect", "of": {"defect": "N on O's site", "site": ["O", "16g", 0.0755, 0.663, 0.4023]}, "method": {"name": "HSE06 supercell at one k-point, with the atoms held where r²SCAN left them after a search in PBEsol, and corrected for its size", "program": "VASP 6.6.1, with our DFT code for the band gap and the permittivities, and pydefect 0.10.1 for the correction"}, "notes": ["Charges from +1 to −1 were calculated, in a supercell of 72 atoms whose images lie 10.0 Å apart. There, at one mean-value k-point, away from Γ, VASP relaxed eleven defect structures with PBEsol, and then, with r²SCAN, the best at each charge that the defect held. A relaxation stops, often at its first step in the second functional, once it is predicted to gain under 4 meV more in the first or 8 meV in the second, and that gain is counted. One that runs out of steps may have up to 50 meV left. The size correction (after Kumagai and Oba) uses a static permittivity of 11.0 to 14.0 by axis. Of two sites it is on the one that is lowest at a charge of −1, by 1.58 eV in PBEsol. Its other charges were started only there, and on another site its levels may differ.", "Each charge's spin was chosen at a k-point that splits degenerate levels, and in PBEsol unless another came close there, so a higher one may be the true one. Only the nearest neighbours are listed, so longer bonds may be left out.", "The remaining notes are on the crystal's structure and ground state.", "The gap in r²SCAN is typically 20 to 30% too narrow, by our tests."], "caution": "Some of these results are doubtful; see the notes after them.", "structure": {"origin_choice": 2, "cell": {"a": 7.074, "c": 11.116}, "sites": [["Sr", "4c", 0.25, 0.25, 0.0114], ["Sr", "8f", 0.0558, 0.9442, 0.25], ["Ge", "4b", 0.75, 0.25, 0], ["O", "4c", 0.25, 0.25, 0.2921], ["O", "16g", 0.0755, 0.663, 0.4023]], "relaxed_in": "r²SCAN", "starting_structure": "a calculated one from the Alexandria database"}, "values": {"host_band_gap_eV": 4.62, "stable_charges": [1, 0, -1], "transition_levels": [{"charges": "+1/0", "above_valence_band_eV": 0.53, "below_conduction_band_eV": 4.1}, {"charges": "0/-1", "above_valence_band_eV": 1.4, "below_conduction_band_eV": 3.23}]}, "ground_state": {"method": "r²SCAN", "program": "our DFT code", "energy_above_hull_meV_per_atom": 6, "magnetic_order": "none"}, "notes_on_the_results": {"notes": ["VASP then ran HSE06 on three of the defect's structures and on the perfect cell, with the atoms held. Those are the states that were stable in r²SCAN or might become so, and the hybrid hasn't tested any other charge. The valence-band top is the perfect cell's highest level, moved by r²SCAN's step from its k-point to the true top, and the gap of 4.6 eV is HSE06's by our DFT code.", "As the Fermi level rises through the gap, the defect's charge goes from +1 to 0, then −1. (+1/0) lies 0.53 eV above the valence-band top and 4.10 eV below the conduction-band bottom. (0/−1) lies 1.40 eV above the valence-band top and 3.23 eV below the conduction-band bottom.", "Counting from the valence-band top, the study from r²SCAN's energies, in the same gap, has (+1/0) at 0.73 eV; (0/−1) at 1.47 eV.", "At a charge of −1, it has 1 Ge at 1.78 Å and 3 Sr at 2.42 to 2.69 Å, where O had 1 Ge at 1.76 Å and 3 Sr at 2.47 to 2.62 Å. At a charge of 0, with one unpaired electron and 77% of the atoms' spin on one N, it has 1 Ge at 1.83 Å and 3 Sr at 2.50 to 2.72 Å, where O had 1 Ge at 1.76 Å and 3 Sr at 2.47 to 2.62 Å. At a charge of +1, with two unpaired electrons and 84% of the atoms' spin on one N and one O, it has 1 Ge at 1.85 Å and 1 Sr at 2.54 Å, where O had 1 Ge at 1.76 Å and 3 Sr at 2.47 to 2.62 Å (of which 2 Sr are now 2.79 to 2.83 Å away), and lies 0.3 Å off the site.", "In the study in r²SCAN, the last hole at a charge of +1 is bound hardly more deeply, if at all, than one that traps itself in the perfect crystal, which gains 0.84 eV with its self-interaction avoided. So it may belong or pass to the host, and that charge may not be stable. HSE06 often makes so wide a gap too narrow, by a few tenths of an eV or, in the widest, by over 2 eV, so levels may lie further from one edge or both than is given, and one just inside the true gap may be missed."], "on_the_method": {"known_error": "Only two deep acceptors' levels were checked, which were 0.06 and 0.13 eV deeper than measured."}}, "run_times": {"this_property": ["Our DFT code, r²SCAN single point (36 atoms, 16 k-points): 12 s on 4 vCPUs (Intel Xeon).", "Our DFT code, HSE06 single point with band energies (36 atoms, 18 k-points, bands at 1 k-point): 2.5 min on 16 vCPUs (Intel Xeon).", "Our DFT code, r²SCAN single point with band energies (36 atoms, 32 k-points, bands at 4 k-points): 21 s on 4 vCPUs (Intel Xeon).", "Our DFT code, r²SCAN DFPT Γ-point phonons, permittivity and Born charges with their ground state (36 atoms, 16 k-points, further k-points of its own for the field's response): 1.8 min on 16 vCPUs (AMD EPYC).", "pydefect, finite-size charge corrections, 13 runs: 2 to 3 s each on 4 vCPUs, summing to 35 s.", "Its runs, timed or not, include those on the perfect crystal, and the semilocal search for the defect's structures."]}}